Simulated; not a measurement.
{"material": "amorphous Al₅₄Ta₄₆ oxide", "family": "amorphous high-κ oxides", "design": {"base": "Al", "second": "Ta", "second_percent": 46, "third": null, "third_percent": 0, "fourth": null, "fourth_percent": 0, "nitrogen": 0}, "nominal_atomic_percent": {"Al": 18.24, "O": 66.22, "Ta": 15.54}, "method": "One cell of this glass, which learned potentials quenched from the melt and DFT then relaxed. One cell's values scatter about the glass's. Springs kept the hot anions from pairing. So fast a quench leaves more disorder than a real glass has, and the composition may really crystallise or unmix. VASP then calculated the cells in r²SCAN+rVV10 at one k-point, without spin. A cell counts as relaxed if no force is over 0.15 eV/Å. A learned potential proposes how the ions follow a strain or a field, and directions in which it slides are pinned. That can leave one cell's modulus a fifth too high. The moduli are Voigt's averages, an upper bound. Neighbours are counted within 1.32 times the cation's usual distance to its three nearest anions, and their means are over the cations. The mean bond length averages each kind of bond's median. The formation energy is from the elements' crystals and molecules, whose runs had their own cutoff and k-meshes, with no correction. The electrons' responses are plain r²SCAN's. The spectrum is of independent electrons on a finer mesh, with the empty bands raised by HSE06's shift. Tauc's line is fitted where α is 30,000 to 200,000 per cm, and no gap is given where it ends well below the cells' lowest transitions. The index is at 633 nm, from ε∞ in a finite field, with that spectrum's dispersion.", "check_against_measurements": {"summary": "Against measurements on dense films and bulk glasses of oxides and oxynitrides, this method's mean error, and its root-mean-square error in a change, were: density 1% low and 5% (45 cases); Young's modulus 18% low and 21% (29 cases); index 1% high and 3% (34 cases); dielectric constant κ 3% low and 37% (76 cases); Tauc gap 13% low and 23% (31 cases, and 1 with no value). Over amorphous materials of all sorts, they were 1% high and 2% for 50 bond lengths, and 1% high and 13% for 53 coordination numbers. No formation energy or thermal conductivity was compared.", "properties": {"density": {"bar": "met", "least_change_taken_as_resolved": "12%"}, "Young's modulus": {"bar": "missed, with an error in a change of 21% (23% among films), against a bar of 11% and 64% for predicting no change", "least_change_taken_as_resolved": "26%"}, "refractive index": {"bar": "missed, with an error in a change of 4.1% among films, against a bar of 3.5% and 19% for predicting no change", "least_change_taken_as_resolved": "7%"}, "dielectric constant κ": {"bar": "missed, with an error in a change of 37% (45% among films), against a bar of 15% and 90% for predicting no change", "least_change_taken_as_resolved": "57%"}, "Tauc gap": {"bar": "missed, with an error in a change of 23%, against a bar of 9% and 39% for predicting no change", "least_change_taken_as_resolved": "26%"}, "mean bond length": {"bar": "missed, with an error in a change of 2.7% among films, against a bar of 2% and 22% for predicting no change", "least_change_taken_as_resolved": "4%"}, "mean coordination number": {"bar": "missed, with an error in a change of 13% (15% among films), against a bar of 10% and 69% for predicting no change", "least_change_taken_as_resolved": "17%"}}}, "atoms_in_the_cell": {"Al": 18, "O": 67, "Ta": 16}, "density_g_per_cm3": 5.957, "youngs_modulus_gpa": 114.508, "mean_coordination": 5.118, "mean_bond_length_angstrom": 1.89, "formation_energy_ev_per_atom": -3.105, "static_dielectric_constant": 12.658, "refractive_index": 1.917, "tauc_gap_ev": 4.994, "bulk_modulus_gpa": 101.751, "shear_modulus_gpa": 43.624, "electronic_dielectric_constant": 3.563, "hse06_gap_between_levels_at_gamma_ev": 4.77, "failures": [], "structure_from_the_learned_potential": {"cubic_cell_side_angstrom": 10.826, "positions_angstrom": {"Al": [[4.912, 10.715, 3.585], [0.511, 6.279, 6.488], [2.669, 3.836, 2.837], [1.485, 3.321, 0.146], [10.122, 9.456, 6.532], [7.562, 1.922, 5.747], [10.609, 4.315, 9.148], [9.532, 3.749, 6.366], [8.045, 4.076, 3.582], [1.742, 3.382, 5.788], [3.885, 9.517, 0.874], [5.617, 2.748, 3.629], [5.242, 5.274, 2.024], [4.556, 7.546, 9.881], [7.543, 7.396, 8.887], [6.068, 4.944, 9.943], [10.43, 4.25, 1.852], [10.162, 1.825, 4.016]], "O": [[5.69, 9.491, 4.67], [1.04, 1.533, 0.186], [0.681, 7.299, 0.011], [10.426, 6.684, 4.932], [1.263, 3.409, 1.96], [6.143, 6.752, 9.8], [5.329, 4.351, 0.561], [6.313, 7.852, 6.425], [7.773, 10.224, 0.317], [4.785, 2.792, 5.173], [8.749, 5.341, 2.433], [9.039, 7.82, 9.742], [2.159, 6.638, 5.951], [7.232, 9.086, 8.514], [3.273, 0.182, 4.221], [2.127, 7.508, 3.102], [3.33, 2.722, 10.449], [10.038, 9.881, 8.315], [7.728, 7.11, 4.168], [3.583, 7.491, 0.556], [2.376, 9.825, 6.662], [4.114, 0.47, 0.692], [7.012, 2.945, 7.132], [0.186, 10.351, 5.279], [6.263, 4.398, 3.141], [4.749, 7.033, 4.31], [1.05, 2.055, 4.555], [4.092, 2.968, 2.43], [2.118, 9.747, 1.084], [7.335, 2.559, 4.16], [6.493, 0.62, 5.637], [4.466, 9.315, 10.018], [6.266, 2.021, 10.304], [7.519, 9.322, 2.718], [2.535, 0.41, 9.082], [4.574, 1.988, 7.987], [9.357, 2.098, 5.657], [4.913, 10.038, 7.441], [5.732, 5.177, 5.99], [5.941, 6.882, 1.896], [3.028, 3.8, 7.055], [1.881, 1.711, 6.807], [8.965, 1.437, 9.823], [1.296, 3.37, 9.088], [0.174, 5.959, 8.459], [7.648, 4.238, 9.812], [9.628, 0.533, 2.873], [2.445, 4.439, 4.474], [8.462, 4.754, 5.297], [9.406, 3.517, 8.11], [5.177, 4.54, 8.539], [1.487, 9.066, 9.228], [10.232, 10.053, 0.117], [2.164, 5.083, 0.264], [0.327, 5.871, 2.321], [8.464, 9.476, 6.059], [3.471, 5.455, 2.483], [7.534, 0.582, 8.038], [0.012, 7.923, 7.099], [9.657, 3.258, 3.122], [8.053, 6.281, 7.614], [9.917, 8.41, 2.388], [0.341, 4.422, 6.243], [3.651, 7.587, 8.374], [10.509, 4.092, 0.08], [5.658, 1.221, 2.639], [4.796, 9.339, 2.376]], "Ta": [[6.115, 8.115, 3.282], [8.498, 10.389, 9.372], [1.206, 10.609, 10.587], [1.978, 6.619, 1.193], [4.851, 2.099, 0.763], [7.182, 6.288, 5.957], [1.872, 0.336, 5.434], [2.996, 6.43, 4.317], [4.974, 3.606, 6.896], [3.382, 9.434, 8.25], [10.811, 7.812, 9.117], [7.686, 2.544, 9.014], [2.834, 2.268, 8.558], [9.67, 6.781, 3.287], [6.651, 9.823, 6.554], [8.997, 9.996, 1.803]]}}, "structure_relaxed_by_dft": {"cubic_cell_side_angstrom": 10.747, "positions_angstrom": {"Al": [[5.131, 10.642, 3.819], [0.507, 6.238, 6.462], [2.616, 3.752, 2.888], [1.46, 3.343, 0.14], [10.001, 9.34, 6.36], [7.567, 1.6, 5.819], [10.509, 4.373, 9.106], [9.437, 3.695, 6.325], [8.018, 3.977, 3.605], [1.767, 3.372, 5.828], [3.811, 9.5, 0.931], [5.644, 2.683, 3.677], [5.131, 5.177, 2.121], [4.458, 7.551, 9.842], [7.298, 7.452, 8.52], [6.14, 5.066, 10.099], [10.325, 4.209, 1.864], [10.132, 1.738, 4.015]], "O": [[5.654, 9.074, 4.727], [0.978, 1.565, 0.141], [0.568, 7.303, 0.018], [10.353, 6.644, 4.89], [1.253, 3.38, 1.943], [6.03, 6.771, 9.65], [5.217, 4.334, 0.608], [6.249, 7.655, 6.85], [7.703, 10.271, 0.233], [4.757, 2.717, 5.202], [8.709, 5.247, 2.422], [8.819, 7.856, 9.471], [2.168, 6.577, 5.934], [7.001, 9.229, 8.508], [3.409, 0.161, 4.312], [2.13, 7.486, 3.109], [3.287, 2.761, 10.414], [9.948, 9.84, 8.122], [7.646, 7.023, 4.072], [3.518, 7.519, 0.606], [2.228, 9.766, 6.64], [4.004, 0.52, 0.707], [6.987, 2.816, 7.026], [0.119, 10.342, 5.156], [6.256, 4.315, 3.16], [4.824, 6.762, 4.206], [1.116, 2.059, 4.485], [4.101, 2.963, 2.531], [2.034, 9.701, 1.145], [7.323, 2.484, 4.278], [6.313, 0.454, 5.232], [4.375, 9.317, 9.956], [6.257, 2.078, 10.315], [7.435, 9.265, 2.653], [2.521, 0.421, 9.036], [4.562, 1.954, 7.998], [9.364, 2.035, 5.654], [4.818, 9.985, 7.255], [5.719, 5.133, 6.069], [5.894, 6.734, 1.769], [3.102, 3.857, 7.131], [1.951, 1.736, 6.739], [8.649, 1.501, 9.408], [1.234, 3.368, 8.984], [0.181, 5.973, 8.399], [7.772, 4.415, 10.122], [9.577, 0.525, 2.787], [2.466, 4.388, 4.516], [8.399, 4.724, 5.269], [9.23, 3.679, 8.083], [5.758, 4.187, 8.634], [1.449, 9.042, 9.165], [10.097, 9.985, 10.7], [2.108, 5.11, 0.189], [0.343, 5.819, 2.322], [8.353, 8.958, 5.916], [3.348, 5.384, 2.459], [7.705, 0.381, 7.274], [0.054, 7.891, 7.012], [9.613, 3.181, 3.138], [8.115, 6.189, 7.489], [9.815, 8.332, 2.266], [0.336, 4.374, 6.237], [3.573, 7.549, 8.326], [10.423, 4.077, 0.094], [5.682, 1.207, 2.613], [4.782, 9.323, 2.412]], "Ta": [[6.047, 8.008, 3.126], [8.417, 10.393, 9.162], [1.19, 10.551, 10.508], [1.885, 6.61, 1.18], [4.857, 2.092, 0.851], [7.169, 6.264, 5.883], [1.881, 0.347, 5.356], [2.994, 6.366, 4.298], [5.012, 3.516, 6.861], [3.325, 9.4, 8.175], [10.644, 7.837, 9.012], [7.48, 2.968, 8.983], [2.814, 2.284, 8.566], [9.577, 6.743, 3.25], [6.59, 9.65, 6.464], [8.899, 9.943, 1.701]]}}, "run_times": ["melt and quench on the learned potential PET-MAD-S 1.6 (with VASP's single points, to correct its pressure), 6 runs (100 to 101 atoms): 5,071 to 5,783 s each on 4 vCPUs (AMD EPYC).", "r²SCAN+rVV10 relaxation in VASP, 6 runs (100 to 101 atoms): 364 to 893 s each on 16 vCPUs (AMD EPYC, Intel Xeon).", "r²SCAN response to a field in VASP, 4 runs (100 to 101 atoms): 1,147 to 2,173 s each on 16 vCPUs (AMD EPYC, Intel Xeon).", "r²SCAN+rVV10 force constants in VASP, 4 runs (100 to 101 atoms): 741 to 836 s each on 16 vCPUs (AMD EPYC, Intel Xeon).", "r²SCAN+rVV10 elastic constants in VASP, 6 runs (100 to 101 atoms): 642 to 1,228 s each on 16 vCPUs (AMD EPYC, Intel Xeon).", "HSE06 levels in VASP, 4 runs (100 to 101 atoms): 156 to 222 s each on 16 vCPUs (AMD EPYC, Intel Xeon).", "r²SCAN optical spectrum in VASP, 4 runs (100 to 101 atoms): 575 to 915 s each on 16 vCPUs (AMD EPYC)."]}